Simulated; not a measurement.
{"formula": "ScAlWO6", "space_group": "P-31c", "property": "electric field gradients and quadrupole couplings", "method": {"name": "r²SCAN", "program": "dft", "known_error": "In our tests on 74 crystals, 83 quadrupole couplings of various elements lay typically 10% from the measured ones, and within 25% four times in five, though small ones can be far off."}, "notes": ["The gradients are for atoms at rest. Vzz is the tensor's principal value of largest size. A coupling is the size of eQVzz/h, for the isotope's tabulated quadrupole moment Q (Stone, IAEA, INDC(NDS)-0833, 2021).", "Spin–orbit coupling is left out, which can move the gradients at and beside W. In our tests it moved some heavy elements' by next to nothing, and Bi's in Bi₂Se₃ by over half.", "We haven't compared a gradient at W with measurement, so the known error doesn't cover it.", "The remaining notes are on the crystal's structure and ground state.", "In a wide-gap oxide of Ti, V, Nb, Ta, Mo or W, the gap in r²SCAN is typically 0 to 15% below the measured edge of absorption, by our tests."], "values": {"sites": {"Sc": {"Vzz_1e21_V_per_m2": -0.36, "asymmetry": 0.0, "isotope": "45Sc", "quadrupole_coupling_size_MHz": 1.92, "highest_NQR_line_MHz": 0.412}, "Al": {"Vzz_1e21_V_per_m2": -0.005, "asymmetry": 0.0, "Vzz_axis": "along c", "isotope": "27Al", "quadrupole_coupling_size_MHz": 0.018, "highest_NQR_line_MHz": 0.006}, "W": {"Vzz_1e21_V_per_m2": 13.5, "asymmetry": 0.0}, "O": {"Vzz_1e21_V_per_m2": -2.06, "asymmetry": 0.56, "isotope": "17O", "quadrupole_coupling_size_MHz": 1.28, "highest_NQR_line_MHz": 0.364}}}, "structure": {"cell": {"a": 4.943, "c": 9.129}, "sites": [["Sc", "2b", 0, 0, 0], ["Al", "2c", "1/3", "2/3", 0.25], ["W", "2d", "2/3", "1/3", 0.25], ["O", "12i", 0.0024, 0.3542, 0.1363]], "relaxed_in": "r²SCAN", "starting_structure": "a calculated one from the Alexandria database"}, "ground_state": {"method": "r²SCAN", "program": "dft", "energy_above_hull_meV_per_atom": 44, "magnetic_order": "none"}, "notes_on_the_results": {"notes": ["By Löwdin's projections, Al's p orbital along the axis of Vzz holds 0.43 electrons, and the two across it 0.45 each on average. These counts move charge from anions to cations, so they compare only between sites with like neighbours, and to about 0.03 electron. In our tests an imbalance of under 0.2 electron followed the gradient poorly."]}, "run_times": {"this_property": ["r²SCAN single point with electric field gradients (18 atoms, 256 k-points): 13 s on 4 vCPUs (AMD EPYC).", "r²SCAN single point (18 atoms, 256 k-points): 17 s on 4 vCPUs (AMD EPYC).", "Together these used 2.0 vCPU-minutes."]}}